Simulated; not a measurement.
{"formula": "NaCa2PuO6", "space_group": "P2_1/c", "property": "relaxed structure and formation energy", "method": {"name": "r²SCAN", "program": "dft", "known_error": "On compounds of Pa to Cm in our tests, with or without rVV10, it missed over 50 measured formation enthalpies by 0.07 to 0.08 eV per atom and 147 volumes by 2.2% on average."}, "notes": ["A learned potential took the relaxation's first steps, and DFT finished it. No distortion of lower symmetry was looked for, except any that an order of spins or orbitals brings, so the crystal may be unstable against one.", "The values with spin–orbit coupling rest on a further run, with no atom moved and the spins started along c. All the others leave it out. With Pa to Cm we haven't tested the coupling's effect on the formation energy against measurement, and it can differ much between functionals and between programs.", "The hull is built from a list of measured and predicted phases of these elements, in the same method. Most of those were relaxed by a learned potential and then loosely by DFT, which in a few left the potential's cell as it was.", "In our tests the cohesive energies of Th to Cm missed by up to 1 eV per atom.", "The density takes Pu's mass number as 244.", "A label such as O1 counts that element's sites, in the structure's order.", "The formation energy is relative to bcc Na, fcc Ca, distorted δ-Pu (not its usual form, antiferromagnetic in r²SCAN, unlike the real metal) and O₂ molecules.", "Our list of phases has no other structure of this formula, so none was compared.", "A partly filled 5f shell has several states in r²SCAN, and a calculation can end in one that is up to 0.1 eV per atom above the lowest, with another gap and another ranking of the magnetic orders.", "The moments on plutonium are the spins alone, without the orbital moment, which opposes the spin and is usually as large or larger. The real moments on plutonium, and their order, may be quite different, or they may vanish.", "Plutonium has no stable isotope, so this crystal is radioactive.", "With spin–orbit coupling a gap in r²SCAN is usually too narrow, so it needn't be nearer the real one than the gap without.", "r²SCAN can choose the wrong magnetic order, or give one to a crystal that really has none."], "caution": "Some of these results are doubtful; see the notes after them.", "values": {"formation_energy_eV_per_atom": -2.792, "energy_above_hull_meV_per_atom": 0, "cohesive_energy_eV_per_atom": 5.34, "band_gap_eV": 2.09, "gap_is_direct": false, "least_direct_gap_eV": 2.22, "density_g_per_cm3": 5.42, "volume_Å3_per_atom": 13.59, "magnetic_order": "ferromagnetic", "kind_of_order_is_decided_in_this_method": false, "net_moment_μB_per_formula_unit": 1.0, "formation_energy_with_spin_orbit_eV_per_atom": -2.859, "band_gap_with_spin_orbit_eV": 1.62, "dimensions_of_bonding": 3, "is_polar": false, "nearest_neighbours_Å": {"Pu–O": 1.98, "Na–O": 2.27, "Ca–O": 2.33}, "neighbours": {"Na": "6 O (2 at 2.27, 2 at 2.39 and 2 at 2.47 Å) [NaO₆ octahedron, angles 81 to 99°]", "Ca": "7 O at 2.33 to 2.75 Å [1 more O at 3.29 Å]", "Pu": "6 O (2 at 1.98, 2 at 1.99 and 2 at 2.02 Å) [PuO₆ octahedron, angles 87 to 93°]", "O1": "1 Pu at 1.98 Å, 1 Na at 2.27 Å and 3 Ca (1 at 2.37, 1 at 2.73 and 1 at 2.75 Å)", "O2": "1 Pu at 2.02 Å, 2 Ca at 2.34 and 2.47 Å and 1 Na at 2.39 Å", "O3": "1 Pu at 1.99 Å, 2 Ca at 2.33 and 2.36 Å and 1 Na at 2.47 Å"}, "shortest_distances_of_other_pairs_Å": {"Na–Ca": 3.24, "Ca–Pu": 3.38, "Ca–Ca": 3.89}, "lowest_mixture_of_other_formulas": [{"formula": "Ca3PuO6", "space_group": "R-3", "share_of_atoms": 0.667, "formation_energy_eV_per_atom": -3.146, "structure_is_by_analogy": true}, {"formula": "Na2PuO4", "space_group": "Pbam", "share_of_atoms": 0.156, "formation_energy_eV_per_atom": -2.465, "structure_is_by_analogy": true}, {"formula": "Na5PuO6", "space_group": "C2/m", "share_of_atoms": 0.133, "formation_energy_eV_per_atom": -2.166, "structure_is_by_analogy": true}, {"formula": "O2", "space_group": "C2/m", "share_of_atoms": 0.044, "formation_energy_eV_per_atom": -0.028, "structure_is_from": "the Materials Project"}], "energy_above_that_mixture_meV_per_atom": -21}, "structure": {"cell": {"a": 5.631, "b": 5.89, "c": 9.781, "beta": 123.09}, "sites": [["Na", "2a", 0, 0, 0], ["Ca", "4e", 0.213, 0.059, 0.7369], ["Pu", "2d", 0.5, 0, 0.5], ["O", "4e", 0.1654, 0.1793, 0.4512], ["O", "4e", 0.2393, 0.7285, 0.4102], ["O", "4e", 0.4127, 0.0749, 0.2783]], "relaxed_in": "r²SCAN", "before_relaxation": {"source": "a calculated one from the Alexandria database", "space_group": "P2_1/c", "cell": {"a": 5.691, "b": 5.932, "c": 9.997, "beta": 122.88}, "sites": [["Na", "2a", 0, 0, 0], ["Ca", "4e", 0.2109, 0.0545, 0.7338], ["Pu", "2d", 0.5, 0, 0.5], ["O", "4e", 0.1676, 0.1797, 0.4535], ["O", "4e", 0.2348, 0.7321, 0.4042], ["O", "4e", 0.4207, 0.0837, 0.2839]]}}, "notes_on_the_results": {"notes": ["The lowest orders that were compared lie within 1 meV per magnetic atom of each other, so in this method the crystal would order only below about 10 K, if at all, unless other pairs of spins couple more strongly.", "Through its 6 O, Na shares faces with 2 Ca, edges with 2 Ca, and corners with 4 Ca and 6 Pu. Through its 7 O, Ca shares a face with 1 Na, edges with 1 Na, 3 Ca and 3 Pu, and corners with 2 Na, 4 Ca and 1 Pu. Through its 6 O, Pu shares edges with 6 Ca, and corners with 6 Na and 2 Ca.", "The relaxed crystal is itself among the listed phases, one from Alexandria.", "The magnetic order is undecided, since the lowest states are too close to rank with confidence.", "The gap depends on the order: in r²SCAN and on the same k-points, another state, with opposed spins and no net moment, has a gap that is 0.07 eV wider.", "The band gap runs from the top of the valence bands at the zone-boundary point k = (0.5, 0, 0) in the minority spin to the bottom of the conduction bands at Γ in the other. The least direct gap within one spin lies at Γ. r²SCAN puts the filled 5f levels of plutonium too high and the empty ones too low, so the real gap may be much wider than r²SCAN's, as it was by 1.5 to 2 eV in our tests of three dioxides. Here k is in the reciprocal axes of the conventional cell."]}, "run_times": {"relaxation_and_ground_state": ["The learned potential PET-OMat, first guess at the structure, which DFT may not use (20 atoms): 10 s on 4 vCPUs (Intel Xeon).", "r²SCAN single point, 7 runs (20 atoms): from 16 s (24 k-points, light settings) to 56 s (36 k-points, spin-polarised) on 4 vCPUs (Intel Xeon), summing to 3.9 min.", "r²SCAN single point, 18 runs (spin-polarised): from 14 s (40 atoms, 12 k-points, light settings) to 2.1 min (40 atoms, 80 k-points) on 16 vCPUs (Intel Xeon), summing to 13 min.", "r²SCAN relaxation (20 atoms, 36 k-points, spin-polarised, 9 steps): 2.6 min on 16 vCPUs (Intel Xeon).", "r²SCAN single point with band energies, 4 runs (20 atoms, spin-polarised): from 13 s (24 k-points, bands at 16 k-points) to 61 s (160 k-points, bands at 96 k-points) on 16 vCPUs (Intel Xeon), summing to 2.6 min.", "r²SCAN+SOC single point with band energies, 2 runs (20 atoms, 24 k-points): 1.8 min (bands at 16 k-points) and 8.6 min (with a search for the band edges over many further k-points) on 16 vCPUs (Intel Xeon).", "Together these used 8.0 vCPU-hours."]}}